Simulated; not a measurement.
{"formula": "RhPtZnIn", "space_group": "Pmmm", "property": "relaxed structure and formation energy", "method": {"name": "r²SCAN", "program": "our DFT code", "known_error": "On alloys and other crystals with few anions or none in our tests, it missed measured formation enthalpies by 0.05 eV per atom and volumes by 1.5% on average. Its competing phases and elements may have used any of our builds. Put on one zero, their energies agreed within 0.13 meV per atom in nine of ten, but about one magnetic run in fifty ended in another state."}, "notes": ["A learned potential took the relaxation's first steps, and DFT finished it. No distortion of lower symmetry was looked for, except any that an order of spins or orbitals brings, so the crystal may be unstable against one.", "The values with spin–orbit coupling rest on a further run, with no atom moved. All the others leave it out. In our tests on six compounds, our DFT code and VASP differed by 0.01 eV per atom on average in the coupling's effect on the formation energy.", "The hull is built from a list of measured and predicted phases of these elements, in the same method. Most of those were relaxed by a learned potential and then loosely by DFT, which in a few left the potential's cell as it was.", "In our tests the cohesive energies of 22 transition metals missed by 0.4 eV per atom on average, and a compound carries its elements' errors in proportion.", "The states at the Fermi level are averaged over about 0.1 eV.", "The formation energy is relative to fcc Rh, fcc Pt, hcp Zn and tetragonal In.", "Our list of phases has no other structure of this formula, so none was compared."], "values": {"formation_energy_eV_per_atom": -0.536, "energy_above_hull_meV_per_atom": 39, "cohesive_energy_eV_per_atom": 4.28, "band_gap_eV": 0.0, "states_at_fermi_level_per_eV_per_atom": 0.24, "unenhanced_sommerfeld_coefficient_mJ_per_K2_per_mol_of_atoms": 0.57, "density_g_per_cm3": 12.88, "volume_Å3_per_atom": 15.42, "magnetic_order": "none", "formation_energy_with_spin_orbit_eV_per_atom": -0.517, "band_gap_with_spin_orbit_eV": 0.0, "states_at_fermi_level_with_spin_orbit_per_eV_per_atom": 0.25, "dimensions_of_bonding": 3, "is_polar": false, "nearest_neighbours_Å": {"Pt–Zn": 2.72, "Rh–In": 2.72}, "neighbours": {"Rh": "4 In at 2.72 Å, 4 Zn at 2.75 Å and 4 Pt at 2.97 Å [cuboctahedron]", "Pt": "4 Zn at 2.72 Å, 4 In at 2.75 Å and 4 Rh at 2.97 Å [cuboctahedron]", "Zn": "4 Pt at 2.72 Å, 4 Rh at 2.75 Å and 4 In at 2.97 Å [cuboctahedron]", "In": "4 Rh at 2.72 Å, 4 Pt at 2.75 Å and 4 Zn at 2.97 Å [cuboctahedron]"}, "shortest_distances_of_other_pairs_Å": {"Rh–Rh": 3.51, "Pt–Pt": 3.51, "Zn–Zn": 3.51, "In–In": 3.51}, "lowest_mixture_of_other_formulas": [{"formula": "RhPtZn2", "space_group": "Fm-3m", "share_of_atoms": 0.5, "formation_energy_eV_per_atom": -0.58, "structure_is_from": "the Materials Project"}, {"formula": "PtIn", "space_group": "P6_3/mmc", "share_of_atoms": 0.25, "formation_energy_eV_per_atom": -0.626, "structure_is_from": "OQMD"}, {"formula": "RhIn", "space_group": "Pm-3m", "share_of_atoms": 0.25, "formation_energy_eV_per_atom": -0.515, "structure_is_from": "the Materials Project"}], "energy_above_that_mixture_meV_per_atom": 39}, "structure": {"cell": {"a": 3.506, "b": 4.159, "c": 4.229}, "sites": [["Rh", "1a", 0, 0, 0], ["Pt", "1g", 0, 0.5, 0.5], ["Zn", "1d", 0.5, 0, 0.5], ["In", "1f", 0.5, 0.5, 0]], "relaxed_in": "r²SCAN", "before_relaxation": {"source": "a calculated one from the Alexandria database", "space_group": "Pmmm", "cell": {"a": 3.574, "b": 4.185, "c": 4.25}, "sites": [["Rh", "1a", 0, 0, 0], ["Pt", "1g", 0, 0.5, 0.5], ["Zn", "1d", 0.5, 0, 0.5], ["In", "1f", 0.5, 0.5, 0]]}}, "notes_on_the_results": {"notes": ["No lower state came from starting with parallel spins.", "Its electrons could fill whole bands, but these overlap the next by at least 1.66 eV."]}, "run_times": {"relaxation_and_ground_state": ["The learned potential PET-MAD, first guess at the structure, which DFT may not use (4 atoms): 13 s on 4 vCPUs (AMD EPYC).", "Our DFT code, r²SCAN single point, 4 runs (4 atoms): from 7 s (490 k-points, light settings) to 9 s (490 k-points, spin-polarised, light settings) on 4 vCPUs (AMD EPYC), summing to 32 s.", "Our DFT code, r²SCAN relaxation (4 atoms, 600 k-points, 6 steps): 14 s on 4 vCPUs (AMD EPYC).", "Our DFT code, r²SCAN relaxation (4 atoms, 3,388 k-points, 5 steps): 19 s on 16 vCPUs (AMD EPYC).", "Our DFT code, r²SCAN single point with band energies (4 atoms, 686 k-points, bands at 534 k-points): 16 s on 4 vCPUs (AMD EPYC).", "Our DFT code, r²SCAN single point with density of states (4 atoms, 2,304 k-points): 27 s on 4 vCPUs (AMD EPYC).", "Our DFT code, r²SCAN+SOC single point with density of states (4 atoms, 2,304 k-points): 25 s on 16 vCPUs (AMD EPYC).", "Together these used 19 vCPU-minutes."]}}